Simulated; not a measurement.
{"formula": "Ba4LuIr3O12", "space_group": "R-3m", "property": "band gap", "method": {"name": "HSE06, without phonons or spin–orbit coupling", "program": "dft", "known_error": "In our one test on a magnet of a 4d or 5d metal HSE06's gap was about 2 eV wider than the measured one, and in 44 magnetic insulators of 3d metals it missed by 0.7 eV on average."}, "notes": ["Whether the gap is direct is judged in the zone of the magnetic cell, which is twice as large as the crystal's primitive cell and folds its bands.", "HSE06 with spin–orbit coupling isn't set up here for magnets.", "Spin–orbit coupling, which is left out, may change this gap.", "An atomic sphere holds only a third to three quarters of a 4d or 5d ion's spin.", "The remaining notes are on the crystal's structure and ground state.", "Without a U, r²SCAN can turn an insulating oxide or halide with moments into a metal.", "The magnetic orders were compared without spin–orbit coupling, which is strong on Ir, and can change which is lowest.", "r²SCAN can give a metal moments that are too large, or that the real one lacks, and can choose the wrong order."], "caution": "Some of these results are doubtful; see the notes after them.", "values": {"band_gap_eV": 0.63, "gap_type": "indirect", "least_direct_gap_eV": 0.76, "band_gap_with_spin_orbit_eV": null, "sizes_of_the_largest_moments_within_atomic_spheres_μB": {"Ir": 0.62, "O": 0.11}}, "structure": {"cell": {"a": 5.854, "c": 29.118}, "sites": [["Ba", "6c", 0, 0, 0.1283], ["Ba", "6c", 0, 0, 0.2871], ["Lu", "3a", 0, 0, 0], ["Ir", "3b", 0, 0, 0.5], ["Ir", "6c", 0, 0, 0.4134], ["O", "18h", 0.1575, 0.8425, 0.4573], ["O", "18h", 0.1589, 0.8411, 0.6242]], "relaxed_in": "r²SCAN", "starting_structure": "a guess, made by putting other elements into another crystal's structure, and relaxing or resizing it with learned potentials"}, "ground_state": {"method": "r²SCAN", "program": "dft", "energy_above_hull_meV_per_atom": 0, "band_gap_eV": 0.0, "band_gap_with_spin_orbit_eV": 0.0, "magnetic_order": "antiferromagnetic"}, "notes_on_the_results": {"notes": ["HSE06 can hold up moments and open a false gap in a compound of a 4d or 5d metal that is really a metal, as many ruthenates and molybdates are.", "The structure was relaxed as a metal's, since r²SCAN leaves it no gap.", "The remaining notes are on the crystal's structure and ground state.", "The crystal's relaxation began in space group C2/m with 20 atoms in the primitive cell, and ended within 0.03 Å of the higher symmetry of space group R-3m.", "The ground state's Fermi level lies about 0.4 eV below a gap of about 0.3 eV, with 4 holes between them for every 40 atoms."]}, "run_times": {"this_property": ["HSE06 single point with band energies, 3 runs (40 atoms, 30 k-points, spin-polarised): from 3.4 min to 6.5 min (both of those: bands at 12 k-points) on 32 vCPUs, summing to 13 min.", "PBEsol+U single point, 5 runs (40 atoms, 9 k-points, spin-polarised): 2.1 to 4.8 min each on 4 vCPUs (Intel Xeon), summing to 16 min.", "PBEsol+U single point, 2 runs (40 atoms, 9 k-points, spin-polarised): 87 s to 1.9 min each on 16 vCPUs (Intel Xeon).", "PBEsol+U search for the lowest filling of the orbitals (40 atoms, 9 k-points, spin-polarised, light settings): 7.7 min on 16 vCPUs (Intel Xeon).", "PBEsol+U single point (40 atoms, 9 k-points, spin-polarised): 49 s on 4 vCPUs (Intel Xeon).", "Together these used 11 vCPU-hours."]}}